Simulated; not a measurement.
{"formula": "V2SbO6", "space_group": "P4_2nm", "property": "effective masses", "method": {"name": "r²SCAN+U without spin–orbit coupling or phonons, as the bare bands' conductivity masses, averaged over each edge's carriers at 300 K", "program": "The DFT code and BoltzTraP2 26.3.1", "known_error": "We have no test on magnets or on bands as narrow as its electrons', whose masses depend strongly on the functional and the U, and whose real carriers often hop as small polarons."}, "notes": ["A carrier's mass is the harmonic mean over directions.", "The distance to the next band is the least at one k-point, among the states within 0.1 eV of the edge.", "Spin–orbit coupling on its heavy atoms can change the masses markedly.", "The moments are held in their order, which a real crystal may have lost at 300 K. Another order, even of nearly the same energy, can halve or double a heavy mass.", "Values are capped at 50 mₑ. A heavier mass is only rough, and the interpolation's noise can make it far too light.", "These masses can depend strongly on the U, and with the same U two codes differed by a quarter in one of our tests. Real carriers in such a crystal may hop as small polarons, which are left out.", "The remaining notes are on the crystal's structure and ground state.", "In our tests on oxides, the gap in r²SCAN with a U missed measured ones by 0.5 eV on average, and was about as often too wide as too narrow.", "r²SCAN+U can choose the wrong magnetic order, or give one to a crystal that really has none.", "With a U, an order of the d orbitals can distort a crystal far more than it really does."], "caution": "Some of these results are doubtful; see the notes after them.", "structure": {"cell": {"a": 4.559, "c": 9.171}, "sites": [["V", "2a", 0, 0, 0], ["V", "2a", 0, 0, 0.3318], ["Sb", "2a", 0, 0, 0.6657], ["O", "4c", 0.1946, 0.1946, 0.1622], ["O", "4c", 0.1945, 0.1945, 0.8346], ["O", "4c", 0.2034, 0.2034, 0.5006]], "relaxed_in": "r²SCAN+U (U = 1 eV on V)", "starting_structure": "a guess, made by putting other elements into another crystal's structure, and relaxing or resizing it with learned potentials"}, "values": {"electron_mass_mₑ": 9.4, "electron_masses_by_direction_mₑ": {"in the ab plane": 6.9, "along c": 32}, "electron_density_of_states_mass_mₑ": 16, "effective_density_of_conduction_states_at_300_K_per_cm3": 1.6e+21, "conduction_bottom_at": "R", "distance_to_the_next_conduction_band_of_its_spin_eV": 0.19, "hole_mass_mₑ": 2.6, "hole_masses_by_direction_mₑ": {"in the ab plane": 1.8, "along c": "over 50"}, "hole_density_of_states_mass_mₑ": 3.3, "effective_density_of_valence_states_at_300_K_per_cm3": 1.5e+20, "valence_top_at": "Z", "distance_to_the_next_valence_band_of_its_spin_eV": 0.74}, "ground_state": {"method": "r²SCAN+U", "program": "dft", "energy_above_hull_meV_per_atom": 0, "magnetic_order": "antiferromagnetic", "kind_of_order_is_decided_in_this_method": false}, "notes_on_the_results": {"notes": ["Holes, whose edge lies at Z: 1.76 mₑ in the ab plane and 77 along c, with a harmonic mean of 2.60. Their density-of-states mass, with all bands and valleys, is 3.25 mₑ. At the edge's own wavevector, the next band of its spin lies 0.88 eV lower. Among the states within 0.1 eV of the edge, that vertical distance falls to about 0.74 eV.", "The gap of these bands, 0.36 eV, is well under HSE06's, 1.60, but HSE06 can overstate the gaps of such compounds, so either may be the nearer.", "The real crystal may be a metal, without these band edges.", "The remaining notes are on the crystal's structure and ground state.", "The crystal's structure is within 0.1 Å of space group P4_2/mnm.", "The crystal's relaxation began in space group P4_2/mnm with 18 atoms in the primitive cell, and didn't keep that symmetry.", "The magnetic order is undecided, since the lowest states are too close to rank with confidence.", "The gap depends on the order: in r²SCAN+U and on the same k-points, another state, with a net moment of 3.0 μB per formula unit, has a gap that is 0.10 eV narrower."]}, "run_times": {"this_property": ["r²SCAN+U single point with band energies, 6 runs (18 atoms, 192 k-points, spin-polarised): from 26 s (bands at 64 k-points) to 84 s (bands at 286 k-points) on 16 vCPUs (AMD EPYC), summing to 5.6 min.", "BoltzTraP2, band interpolation and Boltzmann transport (18 atoms, 6 bands, 389 irreducible k-points): 6 s on 4 vCPUs (AMD EPYC).", "Together these used 90 vCPU-minutes."]}}